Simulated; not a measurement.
{"formula": "CaCr2Al20", "space_group": "Fd-3m", "property": "magnetic ground state among collinear orders", "method": {"name": "r²SCAN", "program": "dft", "known_error": "On metals of V to Ni other than oxides and halides in our tests, it told rightly whether a magnet has a net moment or is an antiferromagnet in 82 of 96, made strong magnets' net moments 14% too large on average, and gave moments to 13 of 22 that have no magnetic order. Its competing phases and elements may have used one too. Put on one zero, their energies agreed within 0.13 meV per atom in nine of ten, but about one magnetic run in fifty ended in another state."}, "notes": ["The moments are spins alone, and a site's is that within a sphere whose radius is about 0.4 of its atom's shortest bond.", "The polarisation is averaged over about 0.1 eV.", "Moments that are too large can reverse the polarisation's sign, as they do in iron.", "r²SCAN puts the magnetic metals Cr, Fe and Co too low in energy beside many of their compounds, so one that has been made can seem unstable, most of all where that element is among its competing phases.", "In our tests r²SCAN made most magnetic metals' net moments too large, a few by over half. A weak moment can be several times too large, and even a large one may not be real."], "caution": "Some of these results are doubtful; see the notes after them.", "structure": {"origin_choice": 2, "cell": {"a": 14.382}, "sites": [["Ca", "8a", 0.125, 0.125, 0.125], ["Cr", "16d", 0.5, 0.5, 0.5], ["Al", "16c", 0, 0, 0], ["Al", "48f", 0.4884, 0.125, 0.125], ["Al", "96g", 0.0584, 0.0584, 0.3262]], "relaxed_in": "r²SCAN", "starting_structure": "a calculated one from the Materials Project"}, "values": {"magnetic_order": "ferromagnetic", "kind_of_order_is_decided_in_this_method": true, "net_moment_μB_per_formula_unit": 3.18, "magnetisation_T": 0.1, "site_moments_μB": {"Cr": 1.71}, "spin_polarisation_at_fermi_level_percent": 10, "list_of_orders": [{"order": "parallel spins", "energy_meV_per_magnetic_atom": 0}, {"order": "spins opposed in 1/3 of the Cr–Cr pairs at 5.08 Å", "energy_meV_per_magnetic_atom": 45}, {"order": "spins opposed in 1/4 of the Cr–Cr pairs at 5.08 Å", "energy_meV_per_magnetic_atom": 46}, {"order": "spins opposed in 2/3 of the Cr–Cr pairs at 5.08 Å", "energy_meV_per_magnetic_atom": 88}]}, "ground_state": {"method": "r²SCAN", "program": "dft", "energy_above_hull_meV_per_atom": 6}, "notes_on_the_results": {"notes": ["By their coarse meshes of k-points, the list's energies can be several meV off.", "This is the lowest state found from eight collinear starts. The list's distances and energies, per Cr, are from rougher runs with fewer k-points, on the structure relaxed from parallel spins. With the two compared states relaxed and with the full k-points, the best other state lies 38 meV per Cr higher. The list leaves out the state without moments, which lies at +163."]}}